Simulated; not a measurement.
{"formula": "Sr2AgZrSe5", "space_group": "Cmc2_1", "property": "Bader charges", "method": {"name": "r²SCAN+rVV10, with Bader's analysis of the density", "program": "our DFT code", "known_error": "In our tests on over 100 crystals, our DFT code's and VASP's mean charges of an element differed by 0.01 e in the median, and by about 0.3 e at most, in perchlorates, where our DFT code's match a calculation with all the electrons."}, "notes": ["Sites are numbered by element in the order of the structure's list, and are given only where an element's atoms differ by 0.05 e or more.", "A Bader charge is not an oxidation state: in a salt it's usually smaller, and in an alloy it also counts how the atoms share the space.", "Our own script averages the atoms' charges, and gives any maximum of the density on a bond between two like atoms of a non-metal or metalloid to those atoms.", "Electrons between the atoms, as in an electride, count as an atom's unless the density has a maximum there."], "structure": {"cell": {"a": 4.018, "b": 18.007, "c": 12.721}, "sites": [["Ag", "4a", 0, 0.0542, 0], ["Sr", "4a", 0, 0.3742, 0.1186], ["Sr", "4a", 0, 0.3851, 0.7531], ["Zr", "4a", 0, 0.2985, 0.4229], ["Se", "4a", 0, 0.0049, 0.6795], ["Se", "4a", 0, 0.1505, 0.4326], ["Se", "4a", 0, 0.1981, 0.0715], ["Se", "4a", 0, 0.2101, 0.7787], ["Se", "4a", 0, 0.4492, 0.3806]], "relaxed_in": "r²SCAN+rVV10", "starting_structure": "a calculated one from the Alexandria database"}, "values": {"mean_charges_e": {"Ag": 0.24, "Sr": 1.51, "Zr": 2.05, "Se": -1.06}, "charges_of_unlike_sites_e": {"Se1": -1.02, "Se2": -1.27, "Se3": -1.15, "Se4": -1.2, "Se5": -0.68}, "mean_basin_volumes_Å3": {"Ag": 20.7, "Sr": 19.0, "Zr": 13.8, "Se": 31.5}}, "ground_state": {"method": "r²SCAN+rVV10", "program": "our DFT code", "energy_above_hull_meV_per_atom": 83, "magnetic_order": "none"}, "run_times": {"this_property": ["Our DFT code, r²SCAN+rVV10 single point with Bader charges (18 atoms, 192 k-points): 66 s on 16 vCPUs (Intel Xeon)."]}}